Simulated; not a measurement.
{"formula": "BiGeTeO6", "space_group": "P-31c", "property": "Bader charges", "method": {"name": "r²SCAN, with Bader's analysis of the density", "program": "our DFT code", "known_error": "In our tests on over 100 crystals, our DFT code's and VASP's mean charges of an element differed by 0.01 e in the median, and by about 0.3 e at most, in perchlorates, where our DFT code's match a calculation with all the electrons."}, "notes": ["A Bader charge is not an oxidation state: in a salt it's usually smaller, and in an alloy it also counts how the atoms share the space.", "Our own script averages the atoms' charges, and gives any maximum of the density on a bond between two like atoms of a non-metal or metalloid to those atoms.", "Electrons between the atoms, as in an electride, count as an atom's unless the density has a maximum there.", "The values leave out spin–orbit coupling.", "The remaining notes are on the crystal's structure and ground state.", "Without a U, r²SCAN can turn an insulating oxide or halide with moments into a metal.", "r²SCAN can give a metal moments that are too large, or that the real one lacks, and can choose the wrong order."], "caution": "The crystal's structure or ground state is in some doubt; see the notes after the results.", "values": {"mean_charges_e": {"Bi": 2.08, "Ge": 2.52, "Te": 2.79, "O": -1.23}, "mean_basin_volumes_Å3": {"Bi": 18.3, "Ge": 6.2, "Te": 11.5, "O": 13.8}}, "structure": {"cell": {"a": 5.235, "c": 10.003}, "sites": [["Bi", "2b", 0, 0, 0], ["Ge", "2c", "1/3", "2/3", 0.25], ["Te", "2d", "2/3", "1/3", 0.25], ["O", "12i", 0.0214, 0.3797, 0.1421]], "relaxed_in": "r²SCAN", "starting_structure": "a calculated one from the Alexandria database"}, "ground_state": {"method": "r²SCAN", "program": "our DFT code", "energy_above_hull_meV_per_atom": 154, "magnetic_order": "ferromagnetic", "kind_of_order_is_decided_in_this_method": false}, "notes_on_the_results": {"notes": ["The remaining notes are on the crystal's structure and ground state.", "The magnetic order is undecided, since a rougher run with opposed spins, which are slight within the atomic spheres, ended near or below parallel spins and wasn't followed up.", "Spin–orbit coupling takes the ground state's density of states at the Fermi level from 0.08 to 0.11 per eV per atom."]}, "run_times": {"this_property": ["Our DFT code, r²SCAN single point with Bader charges (18 atoms, 500 k-points, spin-polarised): 28 s on 16 vCPUs (AMD EPYC)."]}}